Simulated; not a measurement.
{"formula": "Gd3O4Br", "space_group": "Cmcm", "property": "a calculation that gave no result", "of": {"calculation": "magnetocrystalline anisotropy", "settings": {"functional": "r2SCAN", "self-consistent": true}}, "method": {"name": "magnetocrystalline anisotropy, for the crystal as relaxed in r²SCAN", "program": "dft"}, "notes": ["The remaining notes are on the crystal's structure and ground state.", "The gap in r²SCAN is typically 20 to 30% too narrow, by our tests.", "r²SCAN can choose the wrong magnetic order, or give one to a crystal that really has none."], "structure": {"cell": {"a": 4.108, "b": 11.934, "c": 11.815}, "sites": [["Gd", "4c", 0, 0.3807, 0.25], ["Gd", "8f", 0, 0.3168, 0.6025], ["O", "4c", 0, 0.5652, 0.25], ["O", "4c", 0, 0.8053, 0.25], ["O", "8f", 0, 0.2692, 0.09], ["Br", "4a", 0, 0, 0]], "relaxed_in": "r²SCAN", "starting_structure": "a calculated one, made by putting other elements into a structure from the Materials Project or the Crystallography Open Database and relaxing it with the learned potential PET-OMat"}, "ground_state": {"method": "r²SCAN", "program": "dft", "energy_above_hull_meV_per_atom": 0, "magnetic_order": "antiferromagnetic"}, "notes_on_the_results": {"notes": ["The anisotropy is not settled, since the spins' response to spin–orbit coupling comes out unstable. An unstable response may be the method's fault, or the calculated collinear order may be no minimum."]}, "run_times": {"this_calculation": ["r²SCAN single point with force-theorem magnetic anisotropy, stopped by an error, 3 runs (16 atoms, 48 k-points, spin-polarised): 88 s to 3.2 min each on 16 vCPUs (Intel Xeon), summing to 6.8 min."]}}